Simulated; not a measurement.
{"formula": "MgGa2Al", "space_group": "Pnma", "property": "Bader charges", "method": {"name": "r²SCAN, with Bader's analysis of the density", "program": "our DFT code", "known_error": "In our tests on over 100 crystals, our DFT code's and VASP's mean charges of an element differed by 0.01 e in the median, and by about 0.3 e at most, in perchlorates, where our DFT code's match a calculation with all the electrons."}, "notes": ["Sites are numbered by element in the order of the structure's list, and are given only where an element's atoms differ by 0.05 e or more.", "A Bader charge is not an oxidation state: in a salt it's usually smaller, and in an alloy it also counts how the atoms share the space.", "Our own script averages the atoms' charges, and gives any maximum of the density on a bond between two like atoms of a non-metal or metalloid to those atoms.", "Electrons between the atoms, as in an electride, count as an atom's unless the density has a maximum there."], "structure": {"cell": {"a": 7.153, "b": 4.04, "c": 9.988}, "sites": [["Mg", "4c", 0.2548, 0.25, 0.1908], ["Ga", "4c", 0.0413, 0.25, 0.8342], ["Ga", "4c", 0.2976, 0.25, 0.4775], ["Al", "4c", 0.4319, 0.25, 0.9142]], "relaxed_in": "r²SCAN", "starting_structure": "a calculated one from the Alexandria database"}, "values": {"mean_charges_e": {"Mg": 1.55, "Ga": -1.07, "Al": 0.59}, "charges_of_unlike_sites_e": {"Ga1": -1.17, "Ga2": -0.97}, "mean_basin_volumes_Å3": {"Mg": 6.9, "Ga": 24.8, "Al": 15.6}}, "ground_state": {"method": "r²SCAN", "program": "our DFT code", "energy_above_hull_meV_per_atom": 52, "magnetic_order": "none"}, "run_times": {"this_property": ["Our DFT code, r²SCAN single point with Bader charges (16 atoms, 320 k-points): 18 s on 16 vCPUs (AMD EPYC)."]}}